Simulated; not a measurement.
{"formula": "Rb3CeSb2Te6", "space_group": "C2/m", "property": "band gap", "method": {"name": "HSE06, without phonons or spin–orbit coupling", "program": "dft", "known_error": "We have no test on such magnets, and in our tests on 44 magnetic insulators of 3d metals HSE06 missed the measured gap by 0.7 eV on average."}, "notes": ["The least direct gap is taken within one spin.", "Spin–orbit coupling, which is left out, splits a partly filled f shell, and may change this gap markedly.", "Coordinates of k are in the reciprocal axes of the conventional cell.", "The remaining notes are on the crystal's structure and ground state.", "r²SCAN leaves the 4f electron of trivalent Ce at the Fermi level, which can make an insulator a metal. A partly filled 4f shell has several states in r²SCAN, and a calculation can end in one that is up to 0.1 eV per atom above the lowest.", "r²SCAN+rVV10 can choose the wrong magnetic order, or give one to a crystal that really has none."], "caution": "The crystal's structure or ground state is in some doubt; see the notes after the results.", "values": {"band_gap_eV": 1.97, "gap_type": "indirect", "valence_top_at": "zone-boundary point k = (0, 1, 0.5)", "conduction_bottom_at": "zone-boundary point k = (0, 0, 0.5)", "least_direct_gap_eV": 2.07, "least_direct_gap_at": "zone-boundary point k = (0, 0, 0.5)", "band_gap_with_spin_orbit_eV": null}, "structure": {"cell": {"a": 7.894, "b": 13.675, "c": 8.838, "beta": 107.36}, "sites": [["Rb", "2a", 0, 0, 0], ["Rb", "4g", 0, 0.3362, 0], ["Ce", "2d", 0, 0.5, 0.5], ["Sb", "4h", 0, 0.1671, 0.5], ["Te", "4i", 0.2233, 0, 0.7011], ["Te", "8j", 0.2396, 0.3281, 0.7024]], "relaxed_in": "r²SCAN+rVV10", "starting_structure": "a calculated one from the Alexandria database"}, "ground_state": {"method": "r²SCAN+rVV10", "program": "dft", "energy_above_hull_meV_per_atom": 8, "band_gap_eV": 1.0, "band_gap_with_spin_orbit_eV": 0.91, "magnetic_order": "ferromagnetic", "kind_of_order_is_decided_in_this_method": false}, "notes_on_the_results": {"notes": ["Both edges belong to the majority spin.", "HSE06 with spin–orbit coupling isn't set up here for magnets. The change that the coupling makes in r²SCAN+rVV10 would leave a gap of 1.88 eV, but what it does to this partly filled shell there needn't hold in HSE06.", "The remaining notes are on the crystal's structure and ground state.", "The magnetic order is undecided, since the lowest states are too close to rank with confidence.", "The magnetic order is in doubt, since the runs that ranked the orders may have filled the orbitals differently.", "A run with spin–orbit coupling can settle in several states, so it was started both afresh and from the saved density of a run without the coupling. The start from the density gives the values with the coupling, since it ended 50 meV per Ce atom below the fresh start, which had a gap of 0.85 eV. These starts can't rule out a still lower state. Each run that read the density was on the DFT code, and its time includes a repeat of the run that saved it."]}, "run_times": {"this_property": ["HSE06 single point with band energies, with its SCF unconverged (12 atoms, 3×3×3 k-mesh, bands at 7 k-points, spin-polarised): 2.2 min on 16 vCPUs (Intel Xeon).", "HSE06 single point with band energies (12 atoms, 3×3×3 k-mesh, bands at 7 k-points, spin-polarised): 13 min on 16 vCPUs (Intel Xeon).", "Together these used 4.1 vCPU-hours."]}}